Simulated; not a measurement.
{"formula": "NiCu4Zn5", "space_group": "P4/mmm", "property": "relaxed structure and formation energy", "method": {"name": "r²SCAN", "program": "dft", "known_error": "On alloys and other crystals with few anions or none in our tests, it missed measured formation enthalpies by 0.05 eV per atom and volumes by 1.5% on average. Its competing phases and elements may have used any of our builds. Put on one zero, their energies agreed within 0.13 meV per atom in nine of ten, but about one magnetic run in fifty ended in another state."}, "notes": ["The hull is built from a list of measured and predicted phases of these elements, in the same method. Most of those were relaxed by a learned potential and then loosely by DFT, which in a few left the potential's cell as it was.", "In our tests the cohesive energies of 22 transition metals missed by 0.4 eV per atom on average, and a compound carries its elements' errors in proportion.", "The states at the Fermi level are averaged over about 0.1 eV.", "A label such as Cu1 counts that element's sites, in the structure's order.", "The formation energy is relative to ferromagnetic fcc Ni, fcc Cu and hcp Zn.", "Our list of phases has no other structure of this formula, so none was compared."], "values": {"formation_energy_eV_per_atom": -0.133, "energy_above_hull_meV_per_atom": 6, "cohesive_energy_eV_per_atom": 2.89, "band_gap_eV": 0.0, "states_at_fermi_level_per_eV_per_atom": 0.31, "unenhanced_sommerfeld_coefficient_mJ_per_K2_per_mol_of_atoms": 0.74, "density_g_per_cm3": 8.66, "volume_Å3_per_atom": 12.27, "magnetic_order": "none", "list_of_orders": [{"order": "spins opposed in all of the Ni–Ni pairs at 15.25 Å (0.2 μB on Ni)", "energy_meV_per_magnetic_atom": -5.2}, {"order": "parallel spins (0.2 μB on Ni)", "energy_meV_per_magnetic_atom": -4.1}, {"order": "no moments", "energy_meV_per_magnetic_atom": 0}], "dimensions_of_bonding": 3, "is_polar": false, "nearest_neighbours_Å": {"Ni–Zn": 2.47, "Cu–Zn": 2.53}, "neighbours": {"Ni": "8 Zn at 2.47 Å and 4 Ni at 2.84 Å", "Cu1": "8 Zn (4 at 2.53 and 4 at 2.54 Å) and 4 Cu at 2.84 Å", "Cu2": "8 Zn at 2.53 Å and 4 Cu at 2.84 Å", "Zn1": "8 Cu at 2.53 Å and 4 Zn at 2.84 Å", "Zn2": "4 Ni at 2.47 Å, 4 Cu at 2.53 Å and 5 Zn (4 at 2.84 and 1 at 2.89 Å)", "Zn3": "8 Cu (4 at 2.53 and 4 at 2.54 Å) and 4 Zn at 2.84 Å"}, "shortest_distances_of_other_pairs_Å": {"Ni–Cu": 2.99}, "lowest_mixture_of_other_formulas": [{"formula": "Cu5Zn8", "space_group": "I-43m", "share_of_atoms": 0.547, "formation_energy_eV_per_atom": -0.126, "structure_is_from": "the Materials Project"}, {"formula": "Cu3Zn", "space_group": "Pm-3m", "share_of_atoms": 0.253, "formation_energy_eV_per_atom": -0.076, "structure_is_by_analogy": true}, {"formula": "NiZn", "space_group": "P4/mmm", "share_of_atoms": 0.2, "formation_energy_eV_per_atom": -0.254, "structure_is_from": "the Materials Project"}], "energy_above_that_mixture_meV_per_atom": 6}, "structure": {"cell": {"a": 2.836, "c": 15.25}, "sites": [["Ni", "1a", 0, 0, 0], ["Cu", "2g", 0, 0, 0.1959], ["Cu", "2g", 0, 0, 0.3992], ["Zn", "1d", 0.5, 0.5, 0.5], ["Zn", "2h", 0.5, 0.5, 0.0946], ["Zn", "2h", 0.5, 0.5, 0.2976]], "relaxed_in": "r²SCAN", "before_relaxation": {"source": "a calculated one from the Alexandria database", "space_group": "P4/mmm", "cell": {"a": 2.959, "c": 14.661}, "sites": [["Ni", "1a", 0, 0, 0], ["Cu", "2g", 0, 0, 0.1964], ["Cu", "2g", 0, 0, 0.3996], ["Zn", "1d", 0.5, 0.5, 0.5], ["Zn", "2h", 0.5, 0.5, 0.0955], ["Zn", "2h", 0.5, 0.5, 0.2985]]}}, "notes_on_the_results": {"notes": ["DFT reaches this structure both by itself and after a learned potential has taken the relaxation's first steps. No distortion of lower symmetry was looked for, except any that an order of spins or orbitals brings, so the crystal may be unstable against one.", "This is the lowest state found from eight collinear starts. The list's distances and energies, per Ni, are from rougher runs with fewer k-points, on the structure relaxed from parallel spins. With the full k-points, and relaxed only where that promised a gain, this state lies within 0.1 meV per Ni of parallel spins."]}, "run_times": {"relaxation_and_ground_state": ["The learned potential PET-OMat, first guess at the structure, which DFT may not use (10 atoms): 12 s on 4 vCPUs (AMD EPYC).", "r²SCAN single point, 11 runs: from 10 s (10 atoms, 64 k-points, spin-polarised) to 43 s (20 atoms, 144 k-points, spin-polarised, light settings) on 4 vCPUs (AMD EPYC), summing to 4.1 min.", "r²SCAN single point, 7 runs (spin-polarised): from 19 s (10 atoms, 864 k-points) to 57 s (20 atoms, 392 k-points) on 16 vCPUs (AMD EPYC), summing to 4.0 min.", "r²SCAN relaxation, 4 runs (10 atoms): from 16 s to 45 s (both of those: 324 k-points, spin-polarised, 12 steps) on 16 vCPUs, summing to 2.1 min.", "r²SCAN relaxation (10 atoms, 128 k-points, 6 steps): 16 s on 4 vCPUs (AMD EPYC).", "r²SCAN single point with band energies (10 atoms, 392 k-points, bands at 175 k-points): 11 s on 16 vCPUs (AMD EPYC).", "Together these used 2.0 vCPU-hours."]}}